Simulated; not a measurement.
{"formula": "C13H14F3NO3", "space_group": "P2_1", "property": "effective masses", "method": {"name": "r²SCAN+rVV10 without spin–orbit coupling or phonons, as the bare bands' conductivity masses, averaged over each edge's carriers at 300 K", "program": "The DFT code and BoltzTraP2 26.3.1"}, "notes": ["A carrier's mass is the harmonic mean over directions.", "The distance to the next band is the least at one k-point, among the states within 0.1 eV of the edge.", "A density-of-states mass gives the effective density of states at 300 K, and can lie under the conductivity mass where a band isn't parabolic.", "Values are capped at 50 mₑ. A heavier mass is only rough, and the interpolation's noise can make it far too light.", "Coordinates of k are in the reciprocal axes of the conventional cell.", "The remaining notes are on the crystal's structure and ground state.", "In a crystal of molecules, the gap in r²SCAN+rVV10 was typically 35 to 45% narrower than by G₀W₀ in our tests."], "structure": {"cell": {"a": 7.852, "b": 6.255, "c": 13.234, "beta": 102.84}, "sites": [["C", "2a", 0.0159, 0, 0.3495], ["C", "2a", 0.028, 0.838, 0.8992], ["C", "2a", 0.0804, 0.6915, 0.8208], ["C", "2a", 0.077, 0.1415, 0.2696], ["C", "2a", 0.157, 0.9657, 0.4455], ["C", "2a", 0.2016, 0.1292, 0.5184], ["C", "2a", 0.2279, 0.0422, 0.2315], ["C", "2a", 0.2476, 0.7725, 0.4633], ["C", "2a", 0.3156, 0.4337, 0.8582], ["C", "2a", 0.3317, 0.0995, 0.6075], ["C", "2a", 0.3776, 0.7416, 0.5524], ["C", "2a", 0.3883, 0.2327, 0.9207], ["C", "2a", 0.4192, 0.9048, 0.6251], ["H", "2a", 0.0263, 0.345, 0.6858], ["H", "2a", 0.0651, 0.6088, 0.0842], ["H", "2a", 0.0979, 0.5748, 0.6298], ["H", "2a", 0.1035, 0.4294, 0.9255], ["H", "2a", 0.1185, 0.2957, 0.3061], ["H", "2a", 0.133, 0.2808, 0.5051], ["H", "2a", 0.1795, 0.7736, 0.7887], ["H", "2a", 0.191, 0.889, 0.1934], ["H", "2a", 0.2155, 0.6446, 0.4067], ["H", "2a", 0.2754, 0.1451, 0.1772], ["H", "2a", 0.3381, 0.0118, 0.2959], ["H", "2a", 0.3651, 0.2288, 0.663], ["H", "2a", 0.4458, 0.5897, 0.5644], ["H", "2a", 0.4814, 0.3799, 0.3047], ["O", "2a", 0.0461, 0.7971, 0.9916], ["O", "2a", 0.0422, 0.5181, 0.1413], ["O", "2a", 0.3988, 0.5106, 0.7999], ["N", "2a", 0.1616, 0.5025, 0.8733], ["F", "2a", 0.3057, 0.1869, 0.9968], ["F", "2a", 0.3726, 0.0619, 0.8577], ["F", "2a", 0.4419, 0.7566, 0.0363]], "relaxed_in": "r²SCAN+rVV10", "starting_structure": "a measured one from the Crystallography Open Database"}, "values": {"electron_mass_mₑ": 16, "electron_masses_by_direction_mₑ": {"along b": 7.6, "at 13° from c": 29, "at 13° from the normal to the bc plane": "over 50"}, "electron_density_of_states_mass_mₑ": 8.5, "effective_density_of_conduction_states_at_300_K_per_cm3": 6.3e+20, "conduction_bottom_at": "zone-boundary point k = (0.5, 0, 0)", "distance_to_the_next_conduction_band_eV": 0.06, "hole_mass_mₑ": 7.9, "hole_masses_by_direction_mₑ": {"along a": 4.0, "along b": 7.8, "normal to the ab plane": "over 50"}, "hole_density_of_states_mass_mₑ": 6.2, "effective_density_of_valence_states_at_300_K_per_cm3": 3.9e+20, "valence_top_at": "zone-boundary point k = (0.5, 0, −0.5)", "distance_to_the_next_valence_band_eV": 0.03}, "ground_state": {"method": "r²SCAN+rVV10", "program": "dft", "energy_above_hull_meV_per_atom": 222, "magnetic_order": "none"}, "notes_on_the_results": {"notes": ["Electrons, whose edge lies at the zone-boundary point k = (0.5, 0, 0): 7.60 mₑ along b, 28.6 at 13° from c and 64 at 13° from the normal to the bc plane, with a harmonic mean of 16.5. Their density-of-states mass, with all bands and valleys, is 8.54 mₑ. At the edge's own wavevector, the next band lies 0.25 eV higher. Among the states within 0.1 eV of the edge, that vertical distance falls to about 0.06 eV.", "The valence band comes within 0.02 eV of its top at the zone-boundary point k = (0.5, 0, 0) too.", "Holes, whose edge lies at the zone-boundary point k = (0.5, 0, −0.5): 4.01 mₑ along a, 7.78 along b and 330 normal to the ab plane, with a harmonic mean of 7.88. Their band comes within 0.02 eV of that edge at the zone-boundary point k = (0.5, 0, 0), where the gap counts as direct. Their density-of-states mass, with all bands and valleys, is 6.24 mₑ. At the edge's own wavevector, the next band lies 0.32 eV lower. Among the states within 0.1 eV of the edge, that vertical distance falls to about 0.03 eV.", "The remaining notes are on the crystal's structure and ground state.", "Its volume ends 5% smaller than in the measured structure from which it began. The calculation leaves out thermal and zero-point expansion."], "on_the_method": {"known_error": "We have no test on crystals of molecules or on bands as narrow as its electrons' and holes', whose masses depend strongly on the functional, and whose real carriers often hop as small polarons."}}, "run_times": {"this_property": ["r²SCAN+rVV10 single point with band energies, 6 runs (68 atoms, 18 k-points): from 12 s (bands at 1 k-point) to 2.5 min (bands at 320 k-points) on 16 vCPUs, summing to 6.2 min.", "BoltzTraP2, band interpolation and Boltzmann transport (68 atoms, 8 bands, 324 irreducible k-points): 4 s on 4 vCPUs (Intel Xeon).", "Together these used 1.7 vCPU-hours."]}}